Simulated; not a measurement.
{"formula": "CdSnAs2", "space_group": "I-42d", "property": "the elastic constants, and the bulk, shear and Young's moduli", "method": {"name": "small strains, starting from the crystal as relaxed in vdW-DF-cx", "program": "VASP 6.6.1", "run_in": "vdW-DF-cx", "as_run": ["VASP strained the relaxed crystal, in vdW-DF-cx."], "in_general": "The cell is strained slightly along each independent direction, its atoms are relaxed, and the elastic constants are read from the stresses, in the ground state's own method and magnetic order. The moduli are Hill's means for a dense polycrystal at 0 K. They say how a perfect crystal gives at first, and nothing of when it yields or breaks. Our DFT code, VASP or ABINIT gives the forces and stresses, and our own scripts fit the constants to them. Outside our DFT code they also relax the atoms, and they correct VASP's stress for its cutoff."}, "notes": ["VASP strained the relaxed crystal, in vdW-DF-cx."], "structure": {"cell": {"a": 6.122, "c": 12.006}, "sites": [["Cd", "4a", 0, 0, 0], ["Sn", "4b", 0, 0, 0.5], ["As", "8d", 0.2514, 0.25, 0.125]], "relaxed_in": "vdW-DF-cx", "starting_structure": "a calculated one from the Materials Project"}, "values": {"bulk_modulus_in_GPa": 53, "shear_modulus_in_GPa": 23, "Young's_modulus_in_GPa": 60}, "notes_on_the_results": {"notes": ["Elastic constants in GPa (atoms relaxed under strains of about 1%, x along a and y in the plane of a and b): C₁₁ = 73.0, C₁₂ = 43.7, C₁₃ = 43.9, C₃₃ = 71.3, C₄₄ = 31.5, C₆₆ = 31.4.", "A polycrystal, by Hill's mean: bulk modulus 53.4 GPa, shear modulus 22.9 GPa, Young's modulus 60.2 GPa, Poisson's ratio 0.31."]}, "run_times": {"this_calculation": ["The learned potential PET-OMat, finite-difference Hessian to precondition DFT's relaxation, 4 runs (8 atoms): 8 to 9 s each on 4 vCPUs (AMD EPYC), summing to 33 s.", "VASP, vdW-DF-cx relaxation in a fixed cell for the elastic constants, 4 runs (8 atoms, 11×11×11 k-mesh): from 9.8 min (2 steps) to 34 min (3 steps) on 16 vCPUs, summing to 83 min.", "Together these used 22 vCPU-hours."]}}